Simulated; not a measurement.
{"formula": "InAs", "space_group": "P6_3mc", "property": "point defect", "of": {"defect": "Sn on In's site"}, "method": {"name": "HSE06 supercell at one k-point, with the atoms held where r²SCAN+rVV10 left them after a search in PBEsol, and corrected for its size", "program": "VASP 6.6.1, with our DFT code for the band gap and the permittivities, and pydefect 0.10.1 for the correction", "known_error": "Twenty donors' levels were 0.13 eV from measured ones on average, but the eight deeper than 0.1 eV were 0.3 off and the worst 1.2."}, "notes": ["A shallow level's depth isn't the hybrid's own, since the model takes its mass and permittivity from the study in r²SCAN."], "caution": "Some of these results are doubtful; see the notes after them.", "structure": {"cell": {"a": 4.291, "c": 7.054}, "sites": [["In", "2b", "1/3", "2/3", 0], ["As", "2b", "1/3", "2/3", 0.3743]], "relaxed_in": "r²SCAN+rVV10", "starting_structure": "a calculated one from the Open Quantum Materials Database"}, "values": {"host_band_gap_eV": 0.47, "stable_charges": [1, 0], "transition_levels": [{"charges": "+1/0", "above_valence_band_eV": 0.47, "below_conduction_band_eV": 0.0, "kind": "shallow donor"}]}, "ground_state": {"method": "r²SCAN+rVV10", "program": "our DFT code", "energy_above_hull_meV_per_atom": 7, "magnetic_order": "none"}, "notes_on_the_results": {"notes": ["Charges from +1 to −1 were calculated, in a supercell of 48 atoms whose images lie 11.1 Å apart. There, at one mean-value k-point, away from Γ, VASP relaxed ten defect structures with PBEsol, and then, with r²SCAN+rVV10, the best at each charge that the defect held. A relaxation stops, often at its first step in the second functional, once it is predicted to gain under 4 meV more in the first or 8 meV in the second, and that gain is counted. One that runs out of steps may have up to 50 meV left. The size correction (after Kumagai and Oba) uses a static permittivity of 13.1 to 14.5 by axis, from our DFT code's perturbation theory with r²SCAN. That functional gives this crystal a direct gap of only 0.21 eV, so the permittivity is a rough one, from a coarse k-mesh that avoids the points of high symmetry.", "VASP then ran HSE06 on two of the defect's structures and on the perfect cell, with the atoms held. Those are the states that were stable in r²SCAN or might become so, and the hybrid hasn't tested any other charge. The valence-band top is the perfect cell's highest level, moved by r²SCAN's step from its k-point to the true top, and the gap of 0.5 eV is HSE06's by our DFT code.", "As the Fermi level rises through the gap, the defect's charge goes from +1 to 0. (+1/0) is shallow: no deeper state of its electron was found, and a hydrogen-like model with a calculated band mass of 0.049 free-electron masses binds it by under 0.01 eV. No negative state was found to be stable in the gap.", "Counting from the valence-band top, the study from r²SCAN+rVV10's energies, in the same gap, has (+1/0) shallow, under 0.01 eV from the conduction-band bottom by a hydrogen-like model.", "At a charge of +1, it has 4 As at 2.62 Å, where In had 4 As at 2.63 Å.", "With so narrow a gap in r²SCAN the bands are far from parabolic, so the band mass is rough, and so is a shallow level's depth. Only the nearest neighbours are listed, so longer bonds may be left out.", "The remaining notes are on the crystal's structure and ground state.", "The crystal lies 7 meV per atom above another structure of this formula, a measured one (COD 1537448) in space group F-43m.", "In r²SCAN+rVV10, a gap as narrow as this crystal's is often half the real one, or less."]}, "run_times": {"this_property": ["Our DFT code, r²SCAN single point, 2 runs (4 atoms): 6 s (108 k-points) and 10 s (486 k-points) on 4 vCPUs (Intel Xeon).", "Our DFT code, r²SCAN single point with band energies, 3 runs (4 atoms): from 6 s (245 k-points, bands at 3 k-points) to 14 s (245 k-points, bands at 112 k-points) on 4 vCPUs, summing to 28 s.", "Our DFT code, HSE06 single point (4 atoms, 196 k-points): 16 s on 16 vCPUs (AMD EPYC).", "Our DFT code, HSE06 single point with band energies (4 atoms, 196 k-points, bands at 3 k-points): 43 s on 16 vCPUs (AMD EPYC).", "Our DFT code, r²SCAN DFPT permittivity and Born charges with their ground state (4 atoms, 75 k-points): 95 s on 4 vCPUs (AMD EPYC).", "Our DFT code, r²SCAN DFPT Γ-point phonons with their ground state (4 atoms, 75 k-points): 3.8 min on 4 vCPUs (AMD EPYC).", "pydefect, finite-size charge corrections, 11 runs: 2 to 3 s each on 4 vCPUs, summing to 23 s.", "Its runs, timed or not, include those on the perfect crystal, and the semilocal search for the defect's structures."]}}